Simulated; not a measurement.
{"material": "amorphous Be₀.₇La₀.₃O₁.₁₅ on GaN", "family": "amorphous insulators on GaN and silicon carbide", "design": {"channel": "GaN", "host": "Be", "guest": "La", "share": 0.3, "nitrogen": 0}, "what": "one cell of amorphous Be₀.₇La₀.₃O₁.₁₅", "formula": "Be42La18O69", "method": "Quenched from the melt with the learned potential PET-MAD, which also gave the vibrations, and relaxed with its cell in r²SCAN (our DFT code). The gap with vibrations is from one snapshot, so its difference from the gap at rest is noisy. A gap is at Γ. It passes over one filled level for every 20 anions, and up to as many empty ones that are spread over fewer than ten atoms. The optical permittivity is from r²SCAN in VASP.", "check_against_measurements": {"summary": "Barriers for holes were compared with 18 photoemission values from three groups, mostly of simple oxides on GaN. A change of insulator within one group's values was 0.63 eV off, against 1.03 eV for predicting no change, but among the metal oxides alone it was hardly better than predicting no change. Barriers for electrons failed the same check (1.6 eV off, no better than no change), and oxynitrides, the interface's own dipole and the other properties are unchecked.", "properties": {"barrier for holes": {"bar": "missed, with an error in a change of 0.63 eV, where 0.5 was allowed and predicting no change gives 1.03", "least_change_taken_as_resolved": "0.65 eV"}}, "failed": {"barrier for electrons": "an error in a change of 1.63 eV, against a bar of 0.50 and 1.60 for predicting no change"}}, "known_limit": "Against 12 measured cases on GaN and SiC, ten of this method's conduction edges were within about 0.8 eV, as often high as low. MgO's was about 3 eV too low, and that of an oxide of Al and Ti 1.5 eV too high. So a change in the barrier for electrons between insulators was no better than predicting none.", "caveats": ["By our own rule, a cell is partly crystallised if its cations' strongest Bragg peak is over half a perfect crystal's. Glassy ones have 0.15 to 0.4 of it, and some lie between.", "The hybrid's gaps of these glasses can miss those of real films by about 2 eV either way. Silica's is 9.9 eV against a measured 8.9 (Afanas'ev and Stesmans, 2000), and MgO's barriers on GaN are 2.3 eV for holes and 0.1 for electrons, against a measured 1.2 and 2.8 (Supardan and colleagues, 2019)."], "quench_ps": 15.0, "partly_crystallised": false, "density_g_cm3": 4.386, "optical_permittivity_zz": 3.339, "gap_ev": {"r2scan": 4.582, "hse06": 5.769, "dielectric_dependent_pbe0": 6.986, "dielectric_dependent_pbe0_with_vibrations": 6.729}, "cations": {"Be": {"anions_around": 3.548, "median_bond_angstrom": 1.605}, "La": {"anions_around": 6.889, "median_bond_angstrom": 2.486}}, "largest_force_left_ev_angstrom": 0.041, "structure_from_learned_potential": {"lattice_angstrom": [[11.446, 0.0, 0.0], [0.0, 11.446, 0.0], [0.0, 0.0, 11.446]], "sites_fractional": [["Be", 0.8612, 0.3265, 0.1927], ["La", 0.2008, 0.7106, 0.8388], ["Be", 0.2597, 0.0502, 0.5941], ["O", 0.8829, 0.7805, 0.5121], ["O", 0.5929, 0.9014, 0.4537], ["La", 0.6714, 0.5263, 0.3], ["Be", 0.6481, 0.8915, 0.1439], ["O", 0.8639, 0.2561, 0.6243], ["Be", 0.1037, 0.9648, 0.653], ["La", 0.8145, 0.0802, 0.5307], ["O", 0.4986, 0.2175, 0.8304], ["Be", 0.4811, 0.8195, 0.1661], ["O", 0.6193, 0.3288, 0.9758], ["O", 0.2004, 0.0887, 0.709], ["Be", 0.5161, 0.5666, 0.0983], ["O", 0.2166, 0.6099, 0.2648], ["Be", 0.8252, 0.7957, 0.2221], ["O", 0.5812, 0.2053, 0.1718], ["O", 0.5081, 0.9506, 0.1779], ["O", 0.8072, 0.2428, 0.0867], ["O", 0.593, 0.7625, 0.1216], ["O", 0.6687, 0.3828, 0.5589], ["La", 0.242, 0.4146, 0.9621], ["Be", 0.0521, 0.3741, 0.2318], ["Be", 0.9912, 0.5071, 0.0679], ["O", 0.1586, 0.9914, 0.5237], ["O", 0.5431, 0.9803, 0.9101], ["Be", 0.4174, 0.3098, 0.764], ["O", 0.7228, 0.3111, 0.7767], ["La", 0.4282, 0.0915, 0.0338], ["O", 0.9315, 0.4515, 0.1745], ["O", 0.7317, 0.6971, 0.9519], ["Be", 0.4888, 0.3318, 0.9351], ["O", 0.7133, 0.1287, 0.9135], ["O", 0.9692, 0.0535, 0.3895], ["O", 0.7034, 0.713, 0.3945], ["Be", 0.7019, 0.6698, 0.0846], ["O", 0.58, 0.6032, 0.764], ["O", 0.3106, 0.1609, 0.3142], ["O", 0.3712, 0.6686, 0.4044], ["O", 0.085, 0.4252, 0.362], ["O", 0.9476, 0.8493, 0.2125], ["Be", 0.8657, 0.9209, 0.0072], ["Be", 0.0151, 0.318, 0.8709], ["O", 0.9219, 0.216, 0.8741], ["O", 0.6469, 0.5381, 0.09], ["Be", 0.6697, 0.2623, 0.0847], ["Be", 0.8548, 0.9122, 0.7194], ["Be", 0.6464, 0.2399, 0.867], ["La", 0.7131, 0.5011, 0.8835], ["Be", 0.2035, 0.4741, 0.3062], ["Be", 0.9886, 0.4947, 0.4261], ["Be", 0.0136, 0.787, 0.1024], ["O", 0.73, 0.9323, 0.0373], ["O", 0.2415, 0.0199, 0.0023], ["La", 0.4984, 0.061, 0.3696], ["O", 0.839, 0.7888, 0.7665], ["La", 0.6603, 0.767, 0.6059], ["O", 0.3182, 0.4502, 0.4027], ["O", 0.2257, 0.8243, 0.3463], ["Be", 0.0018, 0.5003, 0.8414], ["O", 0.9698, 0.9827, 0.6928], ["O", 0.5443, 0.5467, 0.4829], ["Be", 0.4534, 0.5507, 0.7707], ["Be", 0.6673, 0.013, 0.9505], ["O", 0.1416, 0.2652, 0.8467], ["O", 0.1578, 0.6727, 0.5057], ["O", 0.7655, 0.5915, 0.568], ["Be", 0.1909, 0.2332, 0.7084], ["Be", 0.2437, 0.8904, 0.0278], ["O", 0.3658, 0.751, 0.1786], ["Be", 0.6016, 0.284, 0.5027], ["Be", 0.8589, 0.7275, 0.8948], ["O", 0.986, 0.2518, 0.2444], ["O", 0.5463, 0.2752, 0.3832], ["O", 0.4416, 0.4255, 0.8349], ["O", 0.1184, 0.5417, 0.7747], ["La", 0.3978, 0.3287, 0.244], ["La", 0.5425, 0.7707, 0.8941], ["O", 0.1576, 0.8237, 0.114], ["Be", 0.6691, 0.8371, 0.3647], ["O", 0.392, 0.2981, 0.0295], ["Be", 0.1558, 0.6292, 0.1416], ["Be", 0.7246, 0.2922, 0.6404], ["O", 0.4484, 0.6141, 0.9946], ["La", 0.1208, 0.1939, 0.4005], ["La", 0.8627, 0.0731, 0.2171], ["La", 0.038, 0.8598, 0.4081], ["O", 0.9078, 0.5881, 0.3657], ["Be", 0.8398, 0.1625, 0.9713], ["O", 0.3446, 0.6165, 0.7188], ["Be", 0.9153, 0.5914, 0.2224], ["Be", 0.9789, 0.3496, 0.6261], ["O", 0.9181, 0.0447, 0.0133], ["Be", 0.6587, 0.2394, 0.2961], ["O", 0.3851, 0.0243, 0.5583], ["Be", 0.6535, 0.5116, 0.5545], ["O", 0.8026, 0.6686, 0.1831], ["O", 0.9439, 0.8135, 0.98], ["O", 0.1041, 0.2816, 0.6005], ["O", 0.0298, 0.432, 0.9645], ["Be", 0.2444, 0.8088, 0.2182], ["La", 0.3313, 0.8079, 0.5661], ["O", 0.2283, 0.6119, 0.0305], ["Be", 0.3449, 0.6895, 0.0428], ["O", 0.7488, 0.3428, 0.2742], ["O", 0.7129, 0.121, 0.3509], ["O", 0.6347, 0.1791, 0.5842], ["O", 0.4611, 0.5429, 0.2229], ["O", 0.9096, 0.599, 0.8589], ["Be", 0.8607, 0.2826, 0.7675], ["O", 0.7305, 0.8888, 0.2561], ["O", 0.1908, 0.3931, 0.1837], ["O", 0.9901, 0.4717, 0.5571], ["Be", 0.2286, 0.6853, 0.3869], ["O", 0.4879, 0.8407, 0.6976], ["O", 0.3133, 0.302, 0.6863], ["Be", 0.3682, 0.6379, 0.2652], ["La", 0.2129, 0.4697, 0.5957], ["La", 0.5342, 0.0442, 0.7042], ["O", 0.9515, 0.3918, 0.7651], ["O", 0.0207, 0.6338, 0.1261], ["Be", 0.4219, 0.5453, 0.4324], ["La", 0.0773, 0.0672, 0.8777], ["O", 0.7325, 0.9599, 0.6736], ["La", 0.954, 0.6498, 0.6533], ["Be", 0.8215, 0.6692, 0.4487], ["O", 0.3349, 0.8102, 0.9655], ["O", 0.1639, 0.8487, 0.7044]]}, "structure_after_r2scan": {"lattice_angstrom": [[11.13, -0.073, -0.044], [-0.073, 11.777, -0.07], [-0.044, -0.07, 11.505]], "sites_fractional": [["Be", 0.86, 0.32, 0.1875], ["La", 0.2427, 0.7042, 0.8189], ["Be", 0.2548, 0.0391, 0.6061], ["O", 0.8866, 0.7772, 0.5152], ["O", 0.55, 0.879, 0.4401], ["La", 0.6724, 0.5309, 0.2906], ["Be", 0.6442, 0.8962, 0.1445], ["O", 0.8659, 0.2612, 0.6301], ["Be", 0.0753, 0.9145, 0.6634], ["La", 0.8237, 0.0879, 0.5397], ["O", 0.5031, 0.2188, 0.8373], ["Be", 0.4755, 0.8216, 0.1592], ["O", 0.6301, 0.3223, 0.9905], ["O", 0.2265, 0.1084, 0.713], ["Be", 0.5083, 0.5685, 0.0883], ["O", 0.2119, 0.6085, 0.2618], ["Be", 0.8173, 0.7976, 0.2295], ["O", 0.5708, 0.192, 0.1778], ["O", 0.5011, 0.95, 0.172], ["O", 0.8124, 0.2258, 0.0911], ["O", 0.5918, 0.7678, 0.1179], ["O", 0.6586, 0.3815, 0.5742], ["La", 0.2512, 0.4274, 0.9599], ["Be", 0.0467, 0.3791, 0.2321], ["Be", 0.9888, 0.507, 0.0697], ["O", 0.1631, 0.9468, 0.5622], ["O", 0.5429, 0.9822, 0.9067], ["Be", 0.4351, 0.3161, 0.7677], ["O", 0.7256, 0.3128, 0.7859], ["La", 0.4263, 0.0954, 0.0303], ["O", 0.9241, 0.4491, 0.1715], ["O", 0.7331, 0.696, 0.9561], ["Be", 0.499, 0.3294, 0.9434], ["O", 0.7202, 0.1251, 0.9068], ["O", 0.9833, 0.057, 0.396], ["O", 0.7014, 0.717, 0.395], ["Be", 0.6994, 0.6734, 0.0847], ["O", 0.5935, 0.6083, 0.7623], ["O", 0.3078, 0.1637, 0.3112], ["O", 0.3741, 0.6618, 0.3967], ["O", 0.0805, 0.43, 0.361], ["O", 0.9434, 0.8498, 0.2159], ["Be", 0.8683, 0.9243, 0.005], ["Be", 0.0236, 0.3259, 0.8739], ["O", 0.9288, 0.2238, 0.8796], ["O", 0.6427, 0.5446, 0.0854], ["Be", 0.6752, 0.2679, 0.1092], ["Be", 0.8405, 0.9092, 0.7183], ["Be", 0.6544, 0.2386, 0.8771], ["La", 0.7146, 0.5006, 0.8871], ["Be", 0.202, 0.4753, 0.3026], ["Be", 0.9881, 0.5, 0.4294], ["Be", 0.0104, 0.7934, 0.1022], ["O", 0.7296, 0.9396, 0.0411], ["O", 0.2362, 0.0182, 0.9968], ["La", 0.4935, 0.0614, 0.3622], ["O", 0.8201, 0.7911, 0.7691], ["La", 0.6574, 0.7587, 0.606], ["O", 0.3167, 0.4495, 0.3953], ["O", 0.2287, 0.8211, 0.3452], ["Be", 0.0069, 0.5067, 0.8435], ["O", 0.9589, 0.9797, 0.6946], ["O", 0.5498, 0.5334, 0.4639], ["Be", 0.4727, 0.5413, 0.7666], ["Be", 0.6694, 0.0165, 0.9501], ["O", 0.1535, 0.2769, 0.8481], ["O", 0.157, 0.6723, 0.5015], ["O", 0.7646, 0.5898, 0.5592], ["Be", 0.2087, 0.2446, 0.7089], ["Be", 0.2371, 0.8919, 0.0246], ["O", 0.3635, 0.7473, 0.1776], ["Be", 0.5961, 0.2819, 0.5115], ["Be", 0.8585, 0.7291, 0.896], ["O", 0.9798, 0.258, 0.2499], ["O", 0.5458, 0.269, 0.3893], ["O", 0.47, 0.4261, 0.842], ["O", 0.127, 0.5473, 0.7787], ["La", 0.3996, 0.328, 0.242], ["La", 0.5551, 0.7771, 0.8945], ["O", 0.1546, 0.8305, 0.1165], ["Be", 0.6492, 0.8301, 0.3621], ["O", 0.3932, 0.3029, 0.0306], ["Be", 0.1522, 0.6279, 0.1384], ["Be", 0.7215, 0.2924, 0.6501], ["O", 0.4429, 0.621, 0.9847], ["La", 0.1232, 0.2119, 0.3981], ["La", 0.8666, 0.0695, 0.2182], ["La", 0.0367, 0.8586, 0.408], ["O", 0.9053, 0.588, 0.3645], ["Be", 0.8467, 0.1587, 0.9718], ["O", 0.3619, 0.5878, 0.7035], ["Be", 0.9141, 0.5965, 0.2232], ["Be", 0.9832, 0.3559, 0.6301], ["O", 0.9261, 0.0439, 0.0074], ["Be", 0.6531, 0.2348, 0.2995], ["O", 0.3804, 0.0272, 0.5486], ["Be", 0.6556, 0.5053, 0.547], ["O", 0.7981, 0.6726, 0.1871], ["O", 0.938, 0.8147, 0.984], ["O", 0.1112, 0.2873, 0.6025], ["O", 0.0327, 0.4391, 0.9652], ["Be", 0.2437, 0.8092, 0.216], ["La", 0.3499, 0.8209, 0.5331], ["O", 0.2227, 0.6199, 0.0261], ["Be", 0.3408, 0.6965, 0.0413], ["O", 0.7255, 0.3393, 0.2432], ["O", 0.7209, 0.1265, 0.354], ["O", 0.6351, 0.1803, 0.5916], ["O", 0.453, 0.5408, 0.2102], ["O", 0.9086, 0.6016, 0.8558], ["Be", 0.8654, 0.289, 0.7738], ["O", 0.7208, 0.8902, 0.2626], ["O", 0.1878, 0.395, 0.1836], ["O", 0.9919, 0.4737, 0.5595], ["Be", 0.2264, 0.6798, 0.385], ["O", 0.4754, 0.8381, 0.6991], ["O", 0.3291, 0.3186, 0.6879], ["Be", 0.3645, 0.635, 0.2578], ["La", 0.221, 0.4715, 0.5932], ["La", 0.527, 0.0466, 0.7061], ["O", 0.9581, 0.3956, 0.7683], ["O", 0.0149, 0.6317, 0.1279], ["Be", 0.4216, 0.5412, 0.4224], ["La", 0.0838, 0.08, 0.8672], ["O", 0.7219, 0.9562, 0.6593], ["La", 0.963, 0.6532, 0.6591], ["Be", 0.8208, 0.6682, 0.4505], ["O", 0.3372, 0.8162, 0.9709], ["O", 0.109, 0.8086, 0.7281]]}, "run_times": ["r²SCAN and HSE06 on the channel's crystal in our DFT code (4 atoms): 11 s on 16 vCPUs (Intel Xeon).", "melt, quench and vibrations of the glass with PET-MAD, 6 runs (129 atoms): 2,774 to 3,009 s each on 4 vCPUs (AMD EPYC).", "r²SCAN relaxation of the glass in our DFT code, 6 runs (129 atoms): 213 to 464 s each on 16 vCPUs (AMD EPYC, Intel Xeon).", "levels of the glass in our DFT code, once with HSE06 and twice with dielectric-dependent PBE0, 6 runs (129 atoms): 229 to 921 s each on 16 vCPUs (AMD EPYC, Intel Xeon).", "melt and quench of the insulator on the channel with PET-MAD, 10 runs (306 atoms): 874 to 2,313 s each on 16 vCPUs (AMD EPYC, Intel Xeon).", "r²SCAN relaxation of the stack in our DFT code, 10 runs (396 atoms): 317 to 1,537 s each on 16 vCPUs (AMD EPYC, Intel Xeon)."]}